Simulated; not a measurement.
{"compound": "Al2(C12H18N2O2)(Me)4", "formula": "C16H30Al2N2O2", "g_per_mol": 336.4, "ligands_with_charges_guessed_from_their_bond_lengths": {"C12H18N2O2": "CC([O-])=CC(C)=NCCN=C(C)C=C(C)[O-], bound by 2 N and 2 O to 2 metal atoms", "Me": "[CH3-], bound by 1 C"}, "crystal": "The start is a measured structure (at 173 K, Aprile et al., 2012, doi:10.1039/c2dt30375b; COD 7019431). As it's used here, it's in P-1 and is made of molecules, with 1 C16H30Al2N2O2 in a primitive cell.", "method": "Plane-wave PAW DFT in VASP 6.6.1, at 520 eV, without spin–orbit coupling. rev-vdW-DF2 relaxed the crystal, with its cell and in its starting symmetry unless a mode at Γ proved clearly unstable, and the free molecule. r²SCAN-D4, r²SCAN+rVV10 and, in all but the dearest crystals, PBE0-D4 are single points on those structures. The compound is taken to stay this crystal and to evaporate whole: melting, other crystal forms, the loss of a ligand and decomposition weren't calculated, so a value doesn't show that it can be sublimed. Each molecule is in a cube that keeps it over 9 Å from its images, with a dipole correction. The crystal's k-mesh is 3×2×2 for its energies, in a primitive cell of 5.7×8.5×10.8 Å. PBE0's exact exchange is cut off at 7 Å in both phases. No larger or smaller molecule was tried in the vapour. Every method shares rev-vdW-DF2's harmonic vibrations. The crystal has no thermal expansion or disorder, which overstates the entropy of sublimation and the pressure. The gas is ideal, with one conformer and any mirror image. Above its melting point the real pressure is the liquid's, which is lower. The vibrations come from finite differences, of 0.007 Å in the gas and 0.015 Å in the crystal, in a cell of 156 atoms at one k-point, with Phonopy and no dipole–dipole correction. Imaginary modes count as real, and none as under 8 cm⁻¹. By our own approximation, each group that can turn has a weak further spring, so that its entropy tends to a free rotor's and doesn't grow without limit.", "known_errors": ["In a check against measurements, rev-vdW-DF2 met our marks for enthalpies and temperatures, but missed our mark for changes between like compounds. They're mostly halides, carbonyls, cyclopentadienyls and β-diketonates, with no amide or alkoxide. Some vibrations, single points and gases' shapes were redone after its first scores.", "On 69 measured crystals the enthalpy's mean error was 13% in rev-vdW-DF2, 13% in r²SCAN-D4, 19% in r²SCAN+rVV10 and 11% in PBE0-D4, with biases of +8%, +3%, +17% and +3%. Part of that is the measurements', as two of one compound differ by 13% on average, in the 39 that have several. In rev-vdW-DF2 the change between 92 like pairs was off by 14 kJ/mol (81% of its mean size), with the right sign in 40 of the 53 changes of 10 kJ/mol or more.", "On 29, the kelvins at which a measured pressure is reached were off by 8%, 12%, 8% and 12%, in that order of methods, and the pressures by a mean 1.0, 1.6, 1.0 and 1.7 powers of ten. For the 16 metal-organics, hypothetical packings included, log10 of the calculated pressure over the measured one averaged +1.2, +1.9, +0.1 and +2.4, and 9 M(acac)3's entropies of sublimation were 12 to 20% too high, which r²SCAN+rVV10's high enthalpies offset.", "Hypothetical packings were off by 24% in 25 enthalpies and 15% in 6 temperatures, in rev-vdW-DF2. The worst temperature, ZrBr4's, was off by -44%.", "A second DFT program, our DFT code, repeated 44 early crystals' static energies on the same structures. It differed by a mean 1.5% in r²SCAN+rVV10, but was always lower in rev-vdW-DF2: by 4 to 7% for compounds with carbon, and by up to 18% for halides.", "In small crystals, 680 eV (six tested) or finer grids (five) moved the static energies by 0.6% at most. Another 3 Å on the least vacuum and the mesh's least repeat (eleven) moved them by up to 0.3%, or 2% in SbI3. A larger cell for the vibrations moved six crystals' entropies by up to 1.6%, and their lowest optical modes by up to 7%, but in 39 whose first cell had forces of over 0.04 eV/Å it moved the entropy by up to 6%, and in 17 of those a low mode by 10 to 58%. ", "For a random 30 early molecules of over 35 atoms, a longer search of the gas's shapes, from another seed, gained at most 0.6 kJ/mol (0.3% of the static energy). "], "spin": {"net_unpaired_electrons": "0", "about": "No other spin of the crystal's own molecule was calculated."}, "sublimation": [{"change": "Al2(C12H18N2O2)(Me)4, crystal → Al2(C12H18N2O2)(Me)4, gas", "static_energy_kJ_per_mol": {"rev-vdW-DF2": 163.1, "r²SCAN-D4": 150.4, "r²SCAN+rVV10": 169.0, "PBE0-D4": 141.4, "range": "27.6 kJ/mol, 18% of their mean size"}, "enthalpy_at_298_K_kJ_per_mol": {"rev-vdW-DF2": 158.3, "r²SCAN-D4": 145.5, "r²SCAN+rVV10": 164.1, "PBE0-D4": 136.5, "range": "27.6 kJ/mol, 18% of their mean size"}, "entropy_at_298_K_and_1_bar_J_per_mol_K": 290, "zero_point_change_kJ_per_mol": -6.7}], "vapour_pressure_over_the_crystal": {"°C": [25, 150, 200, 250], "log10_Pa": {"r²SCAN-D4": [-5.4, 2.1, 4.0, 5.5], "r²SCAN+rVV10": [-8.6, -0.2, 1.9, 3.6], "PBE0-D4": [-3.8, 3.2, 5.0, 6.4]}, "K_at_which_it_is_133_Pa_(1_Torr)": {"rev-vdW-DF2": 461, "r²SCAN-D4": 423, "r²SCAN+rVV10": 478, "PBE0-D4": 397, "range": "81 K, 18% of their mean size"}}, "parts_of_the_first_static_energy_kJ_per_mol": {"parting_the_rigid_molecules_in_rev-vdW-DF2": 166.8, "their_relaxing_in_the_gas_in_rev-vdW-DF2": -3.6, "the_D4_term_of_r²SCAN-D4": 89.4, "the_D4_term_of_PBE0-D4": 150.9}, "in_rev-vdW-DF2": {"mean_bonds_Å": {"measured": {"Al–O": 1.793, "Al–N": 1.936, "Al–C": 1.962}, "relaxed_crystal": {"Al–O": 1.822, "Al–N": 1.942, "Al–C": 1.98}, "gas": {"Al–O": 1.822, "Al–N": 1.953, "Al–C": 1.974}}, "crystal": {"density_g_per_cm3": 1.216, "short_contacts_between_molecules_Å": {"C···H": 2.66, "H···H": 2.21, "O···H": 2.53, "Al···C": 4.18}, "lowest_optical_modes_at_Γ_cm-1": "42 59 65 66 78 87 94 103 104 113 114 129", "space_group": "P-1", "hall_symbol": "-P 1", "cell_Å_and_degrees": [5.721, 8.481, 10.761, 67.895, 80.865, 71.909], "fractional_sites": "Al 0.3245 0.3643 0.7974; O 0.0719 0.4963 0.6857; N 0.3718 0.5613 0.8314; C 0.0670 0.7815 0.6777; C 0.9855 0.6687 0.6397; C 0.2528 0.7295 0.7704; C 0.7889 0.7388 0.5407; C 0.3149 0.8755 0.7943; C 0.5578 0.5148 0.9279; C 0.6188 0.2647 0.6981; C 0.1970 0.2047 0.9629; H 0.9794 0.9231 0.6339; H 0.8653 0.6990 0.4527; H 0.7170 0.8836 0.5083; H 0.6370 0.6774 0.5846; H 0.5038 0.8811 0.7549; H 0.3075 0.8552 0.9018; H 0.1864 0.0039 0.7444; H 0.6584 0.6158 0.9005; H 0.6955 0.3918 0.9250; H 0.5963 0.1556 0.6728; H 0.7852 0.2103 0.7571; H 0.6592 0.3652 0.6028; H 0.0785 0.1410 0.9374; H 0.0821 0.2783 0.0268; H 0.3396 0.0963 0.0265"}, "gas": {"Al2(C12H18N2O2)(Me)4": {"search": "The learned potential OrbMol-v2 relaxed 32 shaken starts, with any groups turned, and no other isomer tried. DFT relaxed the shape that it has in the crystal's start, and the potential's lowest. They ended within 0.3 kJ/mol.", "ligand_atoms_at_bonding_distance": "Al has 2 C and 1 N and 1 O (×2)", "dipole_D": 0.0, "symmetry_within_0.3_Å": {"symmetry_number": 1}, "lowest_modes_cm-1": "10 25 27 40 55 71 81 83 86 98 102 115", "structure_Å": "Al -2.734 1.129 -1.184; Al 2.734 -1.129 1.184; O -2.913 2.361 -2.514; O 2.913 -2.361 2.514; N -0.830 0.814 -1.484; N 0.830 -0.814 1.484; C -0.626 2.561 -3.133; C 0.626 -2.561 3.133; C -1.965 2.920 -3.214; C 1.965 -2.920 3.214; C -0.086 1.519 -2.327; C 0.086 -1.519 2.327; C -2.423 3.997 -4.153; C 2.423 -3.997 4.153; C 1.382 1.217 -2.502; C -1.382 -1.217 2.502; C -0.232 -0.258 -0.690; C 0.232 0.258 0.690; C -3.720 -0.532 -1.584; C -3.029 2.007 0.563; C 3.720 0.532 1.584; C 3.029 -2.007 -0.563; H 0.072 3.095 -3.776; H -0.072 -3.095 3.776; H -3.170 3.581 -4.847; H -1.595 4.432 -4.726; H -2.928 4.790 -3.580; H 3.170 -3.581 4.847; H 1.595 -4.432 4.726; H 2.928 -4.790 3.580; H 1.521 0.229 -2.970; H 1.919 1.195 -1.542; H 1.856 1.967 -3.146; H -1.521 -0.229 2.970; H -1.919 -1.195 1.542; H -1.856 -1.967 3.146; H 0.612 -0.741 -1.205; H -0.999 -1.038 -0.540; H -0.612 0.741 1.205; H 0.999 1.038 0.540; H -4.799 -0.328 -1.698; H -3.638 -1.291 -0.786; H -3.386 -1.010 -2.521; H -4.018 2.498 0.576; H -2.285 2.793 0.780; H -3.027 1.308 1.417; H 4.799 0.328 1.698; H 3.638 1.291 0.786; H 3.386 1.010 2.521; H 4.018 -2.498 -0.576; H 2.285 -2.793 -0.780; H 3.027 -1.308 -1.417"}}}, "doubts": ["Some of these results are doubtful; see the notes after them."], "notes_on_the_results": {"doubts": ["Free Al2(C12H18N2O2)(Me)4 has 1 mode under 15 cm⁻¹ in size. Unless it's only a group's turning, such a mode swings too far in the harmonic model, and each may overstate the pressure two to four times."]}, "run_times": ["r²SCAN single point on a molecule, to choose its spin, in VASP (52 atoms): 70 s on 16 vCPUs (AMD EPYC).", "rev-vdW-DF2 relaxation of a crystal and its cell in VASP (52 atoms): 278 s on 16 vCPUs (AMD EPYC).", "rev-vdW-DF2 force constants of a crystal by finite differences in VASP, 2 runs (156 atoms): 3,554 to 3,958 s each on 16 vCPUs (AMD EPYC).", "phonons and free energies from the force constants, in Phonopy (52 atoms): 5 s on 4 vCPUs (Intel Xeon).", "single points on a crystal, up to r²SCAN+rVV10, in VASP (52 atoms): 198 s on 16 vCPUs (Intel Xeon).", "single points on a crystal, up to PBE0, in VASP (52 atoms): 1,524 s on 16 vCPUs (AMD EPYC).", "rev-vdW-DF2 single point on a molecule in its crystal's shape, in VASP (52 atoms): 171 s on 16 vCPUs (Intel Xeon).", "a search of a molecule's shapes, with the learned potential OrbMol-v2 (52 atoms): 215 s on 8 vCPUs (Intel Xeon).", "rev-vdW-DF2 relaxation of a molecule in VASP, 2 runs (52 atoms): 761 to 1,306 s each on 16 vCPUs (AMD EPYC).", "rev-vdW-DF2 force constants of a molecule by finite differences in VASP, 5 runs (52 atoms): 2,150 to 3,417 s each on 16 vCPUs (AMD EPYC, Intel Xeon).", "single points on a molecule, up to r²SCAN+rVV10, in VASP (52 atoms): 668 s on 16 vCPUs (AMD EPYC).", "single points on a molecule, up to PBE0, in VASP (52 atoms): 736 s on 16 vCPUs (AMD EPYC)."]}